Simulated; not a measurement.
{"material": "amorphous SiO₂/largely crystalline HfO₂ with an oxide layer of 75% Ga and 25% Eu", "family": "dipole layers between amorphous silica and largely crystalline hafnia", "design": {"dopant": "Eu", "codopant": "Ga", "share": 75}, "added_cations_1e14_per_cm2": {"Eu": 1.81, "Ga": 5.44}, "method": "Learned potentials made this structure. NEP89 quenched the two films, and PET-MAD relaxed them, and then, with every mass set to 25 u, melted the middle of the stack at 5000 K, held it at 3200 K for 4.5 ps, cooled it to 1400 K in 9 ps and then to 100 K, and relaxed it. r²SCAN in VASP at 420 eV (PAW, Γ point, dipole correction) then relaxed it for up to 12 steps, towards 0.12 eV/Å. Atoms tagged 0 stayed where the potentials put them, and those tagged 2 moved as one body. A threshold shift is the vacuum step of a blank, which is the same stack with a layer of HfO₂, less this stack's. The learned potential is poor for open 4f shells, so it melted Y in place of Eu, and only the DFT relaxation tells the two apart. There Eu is trivalent, with its 4f electrons held in the core, so their levels are left out of the gap. Our DFT code has no PAW file of Eu, Gd or Yb with 4f in the core, so VASP calculated these cells. The undoped ones are our DFT code's.", "check_against_measurements": "This method missed its check: for six elements, differences between mean shifts were 0.32 V off, where 0.25 was allowed and predicting no change gives 0.44. That supports a large change's direction, and not its size. The other quantities are unchecked. No measured shift was compared for Eu. No measured shift was compared for Ga.", "limits": "There is no silicon channel, gate metal or fixed charge, and the layer was put at the interface by hand. The potentials have no explicit long-range electrostatics. PET-MAD's energies favour large dipoles more than r²SCAN's do, so it probably exaggerates differences between layers. The slab's free faces can set its gap. The melt's height is fixed by an assumed volume for each oxide, which the added thickness mostly repeats.", "note": "This is one small glass. Its step scatters from glass to glass by 0.6 to 1.2 V, depending on the layer, so only the mean of many is a prediction. A state's shares are of its weight inside VASP's PAW spheres, and another division would give other shares.", "zero_of_the_shifts": "The blank only adds HfO₂ to HfO₂, which should shift nothing, yet its vacuum step lies 0.26 ± 0.05 V from that of the stack with no layer, for an unknown cause. So the zero of these shifts is unsure by about that much, and those from the blank were mostly more negative than the measured ones. This layer's mean shift is negative from the blank and positive from the stack with no layer, so the calculation doesn't show which way it moves a threshold.", "threshold_shift_of_all_cells_V": {"mean": -0.096, "standard_error": 0.076, "cells": 128, "mean_from_the_stack_with_no_layer": 0.169}, "r2SCAN": {"vacuum_step_hafnia_less_silica_eV": -0.3, "slab_gap_eV": 3.667, "highest_filled_state_shares": {"Si": 0.0, "O": 0.91, "Hf": 0.07, "Eu": 0.02, "Ga": 0.01}, "lowest_empty_state_shares": {"Si": 0.09, "O": 0.48, "Hf": 0.07, "Eu": 0.04, "Ga": 0.31}, "threshold_shift_V": -1.092, "largest_force_left_eV_per_angstrom": 0.093, "dopants": {"Eu": {"effective_coordination_number": 5.3, "oxygen_bond_angstrom": 2.335, "share_of_its_oxygens_on_Si": 0.1, "share_of_its_oxygens_on_Hf": 0.9}, "Ga": {"effective_coordination_number": 4.16, "oxygen_bond_angstrom": 1.883, "share_of_its_oxygens_on_Si": 0.12, "share_of_its_oxygens_on_Hf": 0.71}}, "Si_O_Si_bridges": 48, "oxygens_on_one_Si": 1, "O_O_bonds": 0}, "structure_from_the_learned_potentials": {"cell_angstrom": [10.5, 10.5, 29.0], "elements": "Si O O O O O O O O O Si Si O Si O O O O O Si O O Si Si Si O O Si O O O O O Si Si Si Si O O O Si O Si O O Si O Si O O O O O O O Si Si O O Si O Si Si O O Si O O O O O Si Hf Hf O Hf Hf O O O Hf O Hf O O O O O O O O O O O Hf Hf O O O O O O O O O O O Hf O O O Hf O Hf Hf O Hf O O Hf O Hf Hf O O Hf O O Hf O O Hf Hf O Hf O O O Hf O Hf O O Hf O Eu Ga Ga Eu O O O O O Ga O O O Ga O Ga O Ga O", "tags": "01001000000011111010000110011010001111010101011010101011001001100001111011121212221222222221112211222112122112121211121212221112211121211112122111111111111111111111", "positions_angstrom": [[1.001, 0.464, 6.449], [0.825, 9.293, 10.225], [0.733, 9.462, 5.823], [10.414, 1.648, 6.108], [2.753, 9.102, 12.174], [9.079, 9.995, 8.787], [3.467, 5.588, 7.662], [7.79, 6.24, 5.461], [2.524, 7.428, 5.836], [0.857, 7.606, 7.774], [3.625, 1.691, 6.913], [9.263, 5.832, 6.044], [9.046, 1.861, 12.559], [4.079, 9.342, 13.078], [6.235, 1.843, 12.406], [7.534, 4.137, 12.416], [7.222, 6.65, 11.831], [1.061, 4.887, 8.011], [0.522, 0.008, 12.497], [0.24, 6.236, 8.404], [2.949, 3.075, 7.4], [9.174, 3.035, 8.141], [0.988, 7.881, 6.172], [8.129, 5.362, 11.429], [2.278, 3.63, 11.426], [4.939, 6.402, 5.513], [7.831, 2.153, 6.083], [10.481, 1.428, 11.852], [9.611, 5.549, 12.036], [4.55, 7.909, 7.593], [5.092, 2.312, 10.116], [6.599, 3.22, 8.141], [0.977, 0.293, 8.055], [2.572, 4.368, 8.274], [7.645, 2.479, 11.98], [0.06, 10.406, 9.312], [0.543, 6.18, 11.584], [7.409, 9.029, 10.659], [10.41, 6.859, 5.451], [5.391, 8.575, 12.381], [3.802, 6.824, 6.628], [7.851, 2.4, 10.386], [9.294, 2.764, 6.517], [8.031, 4.855, 9.895], [5.089, 1.95, 6.245], [6.341, 7.928, 11.236], [2.606, 3.93, 9.851], [7.906, 3.385, 9.118], [1.035, 2.662, 11.87], [3.947, 0.714, 8.146], [5.173, 9.376, 17.779], [9.305, 6.053, 7.668], [10.296, 1.173, 10.271], [6.349, 5.993, 7.623], [0.328, 6.388, 9.996], [4.727, 1.656, 11.673], [7.565, 9.588, 9.117], [6.233, 4.165, 5.686], [0.682, 7.657, 12.277], [6.339, 5.727, 6.016], [6.504, 0.295, 8.891], [5.031, 0.858, 9.37], [1.192, 9.16, 11.805], [2.498, 0.951, 6.001], [7.126, 8.416, 8.098], [6.422, 2.822, 6.554], [9.533, 4.225, 5.792], [1.765, 5.138, 11.951], [5.587, 7.302, 9.932], [5.106, 5.494, 13.734], [4.524, 0.189, 10.805], [5.906, 7.376, 8.328], [2.014, 2.855, 19.415], [8.761, 2.9, 19.48], [9.6, 1.512, 18.305], [8.877, 6.898, 23.12], [5.157, 8.084, 19.394], [1.873, 8.153, 21.535], [3.598, 9.362, 19.841], [1.876, 0.178, 21.73], [3.626, 9.565, 22.019], [5.376, 8.153, 21.537], [8.867, 8.289, 16.085], [0.129, 5.749, 23.543], [3.626, 2.942, 23.49], [8.876, 5.426, 21.734], [0.126, 8.188, 23.492], [5.374, 2.902, 21.534], [7.122, 2.941, 23.49], [7.125, 8.191, 23.495], [3.627, 0.502, 23.544], [10.222, 3.925, 15.779], [3.591, 6.78, 19.681], [5.045, 2.869, 14.985], [3.626, 4.314, 22.019], [0.126, 9.563, 22.022], [0.067, 6.866, 19.617], [0.388, 1.507, 16.113], [0.127, 2.94, 23.488], [7.125, 0.501, 23.549], [1.876, 2.903, 21.534], [5.364, 1.384, 17.58], [0.168, 3.679, 19.89], [3.627, 5.751, 23.546], [8.557, 7.001, 17.653], [8.875, 8.153, 21.537], [5.378, 0.177, 21.73], [0.332, 0.002, 17.559], [8.609, 3.931, 17.772], [5.375, 5.428, 21.731], [1.7, 1.077, 18.572], [7.126, 9.564, 22.024], [5.334, 3.959, 17.688], [1.878, 6.898, 23.117], [5.492, 2.758, 19.354], [3.124, 0.652, 16.161], [6.958, 0.041, 17.786], [8.875, 0.177, 21.735], [7.618, 1.573, 16.421], [5.377, 1.648, 23.118], [8.937, 9.535, 17.797], [8.876, 1.649, 23.119], [5.376, 6.898, 23.12], [7.124, 5.752, 23.544], [3.644, 4.152, 19.806], [3.577, 0.262, 18.081], [7.081, 9.235, 16.013], [0.127, 0.501, 23.544], [1.877, 1.65, 23.117], [5.316, 6.772, 17.832], [0.151, 9.417, 19.758], [1.809, 7.828, 19.394], [7.125, 4.314, 22.019], [3.81, 1.638, 19.59], [0.127, 4.314, 22.018], [7.079, 8.996, 19.676], [7.077, 4.02, 19.981], [1.99, 6.549, 17.773], [9.092, 8.115, 19.402], [1.879, 5.428, 21.727], [8.87, 5.337, 16.371], [3.622, 8.192, 23.489], [8.875, 2.903, 21.535], [3.708, 5.424, 18.047], [0.106, 9.26, 15.866], [5.49, 7.68, 15.825], [3.706, 1.59, 14.772], [9.269, 2.408, 16.592], [1.714, 7.633, 15.955], [10.215, 6.703, 15.622], [1.997, 9.125, 17.717], [7.52, 6.645, 15.109], [3.586, 2.851, 12.072], [3.604, 5.856, 15.926], [3.982, 4.467, 14.77], [2.274, 3.72, 17.576], [4.193, 0.553, 13.219], [3.898, 8.667, 14.547], [1.376, 3.115, 16.068], [7.436, 4.095, 15.436], [6.803, 5.156, 14.104], [7.153, 1.466, 19.351], [6.226, 2.872, 16.4], [2.563, 3.191, 14.653]]}, "structure_after_r2SCAN": {"cell_angstrom": [10.5, 10.5, 29.0], "elements": "Si O O O O O O O O O Si Si O Si O O O O O Si O O Si Si Si O O Si O O O O O Si Si Si Si O O O Si O Si O O Si O Si O O O O O O O Si Si O O Si O Si Si O O Si O O O O O Si Hf Hf O Hf Hf O O O Hf O Hf O O O O O O O O O O O Hf Hf O O O O O O O O O O O Hf O O O Hf O Hf Hf O Hf O O Hf O Hf Hf O O Hf O O Hf O O Hf Hf O Hf O O O Hf O Hf O O Hf O Eu Ga Ga Eu O O O O O Ga O O O Ga O Ga O Ga O", "tags": "01001000000011111010000110011010001111010101011010101011001001100001111011121212221222222221112211222112122112121211121212221112211121211112122111111111111111111111", "positions_angstrom": [[1.001, 0.464, 6.449], [0.776, 9.243, 10.196], [0.733, 9.462, 5.823], [10.414, 1.648, 6.108], [2.776, 9.057, 12.0], [9.079, 9.995, 8.787], [3.467, 5.588, 7.662], [7.79, 6.24, 5.461], [2.524, 7.428, 5.836], [0.857, 7.606, 7.774], [3.625, 1.691, 6.913], [9.263, 5.832, 6.044], [9.065, 1.812, 12.536], [4.056, 9.301, 12.963], [6.264, 1.785, 12.364], [7.555, 4.095, 12.342], [7.272, 6.631, 11.789], [1.061, 4.887, 8.011], [0.564, -0.025, 12.472], [0.24, 6.236, 8.404], [2.949, 3.075, 7.4], [9.174, 3.035, 8.141], [0.988, 7.881, 6.172], [8.163, 5.334, 11.395], [2.298, 3.61, 11.42], [4.939, 6.402, 5.513], [7.831, 2.153, 6.083], [10.512, 1.403, 11.851], [9.642, 5.498, 12.004], [4.55, 7.909, 7.593], [5.102, 2.298, 10.097], [6.599, 3.22, 8.141], [0.977, 0.293, 8.055], [2.572, 4.368, 8.274], [7.668, 2.434, 11.954], [0.056, 10.394, 9.307], [0.566, 6.154, 11.58], [7.416, 9.02, 10.652], [10.41, 6.859, 5.451], [5.409, 8.53, 12.364], [3.802, 6.824, 6.628], [7.874, 2.376, 10.359], [9.294, 2.764, 6.517], [8.051, 4.854, 9.858], [5.089, 1.95, 6.245], [6.368, 7.898, 11.223], [2.611, 3.928, 9.843], [7.906, 3.385, 9.118], [1.048, 2.648, 11.848], [3.947, 0.714, 8.146], [5.17, 9.24, 17.496], [9.305, 6.053, 7.668], [10.325, 1.157, 10.268], [6.349, 5.993, 7.623], [0.341, 6.391, 9.993], [4.747, 1.612, 11.653], [7.565, 9.588, 9.117], [6.233, 4.165, 5.686], [0.697, 7.632, 12.282], [6.339, 5.727, 6.016], [6.504, 0.295, 8.891], [5.037, 0.851, 9.354], [1.196, 9.124, 11.758], [2.498, 0.951, 6.001], [7.126, 8.416, 8.098], [6.422, 2.822, 6.554], [9.533, 4.225, 5.792], [1.793, 5.124, 11.947], [5.603, 7.279, 9.924], [5.076, 5.448, 13.497], [4.548, 0.154, 10.761], [5.906, 7.376, 8.328], [2.004, 2.731, 19.141], [8.756, 2.766, 19.194], [9.569, 1.367, 18.028], [8.872, 6.748, 22.814], [5.152, 7.953, 19.121], [1.868, 8.002, 21.23], [3.6, 9.237, 19.555], [1.871, 0.027, 21.425], [3.621, 9.414, 21.714], [5.37, 8.002, 21.232], [8.864, 8.195, 15.82], [0.124, 5.598, 23.238], [3.62, 2.791, 23.185], [8.871, 5.275, 21.428], [0.121, 8.038, 23.187], [5.369, 2.751, 21.228], [7.117, 2.79, 23.184], [7.12, 8.04, 23.189], [3.622, 0.351, 23.238], [10.184, 3.84, 15.477], [3.582, 6.668, 19.413], [5.015, 2.804, 14.744], [3.621, 4.163, 21.714], [0.121, 9.412, 21.716], [0.063, 6.755, 19.309], [0.366, 1.411, 15.849], [0.121, 2.789, 23.183], [7.12, 0.35, 23.243], [1.871, 2.752, 21.229], [5.348, 1.24, 17.297], [0.159, 3.535, 19.6], [3.622, 5.6, 23.241], [8.534, 6.892, 17.386], [8.87, 8.002, 21.232], [5.373, 0.026, 21.424], [0.32, -0.106, 17.3], [8.64, 3.813, 17.503], [5.37, 5.277, 21.425], [1.684, 0.971, 18.302], [7.12, 9.413, 21.718], [5.282, 3.828, 17.438], [1.872, 6.747, 22.812], [5.484, 2.626, 19.085], [3.047, 0.562, 15.95], [6.954, -0.084, 17.504], [8.87, 0.026, 21.429], [7.592, 1.463, 16.139], [5.371, 1.498, 22.812], [8.928, 9.411, 17.528], [8.871, 1.498, 22.814], [5.37, 6.748, 22.814], [7.119, 5.601, 23.238], [3.626, 4.026, 19.532], [3.558, 0.133, 17.844], [7.097, 9.17, 15.736], [0.121, 0.35, 23.239], [1.872, 1.499, 22.812], [5.326, 6.624, 17.6], [0.143, 9.287, 19.467], [1.796, 7.713, 19.11], [7.119, 4.163, 21.713], [3.799, 1.52, 19.307], [0.122, 4.163, 21.713], [7.068, 8.873, 19.39], [7.072, 3.881, 19.68], [1.997, 6.446, 17.51], [9.084, 7.99, 19.117], [1.874, 5.277, 21.422], [8.858, 5.245, 16.13], [3.617, 8.041, 23.184], [8.87, 2.752, 21.23], [3.692, 5.313, 17.811], [0.081, 9.18, 15.605], [5.477, 7.596, 15.604], [3.648, 1.556, 14.626], [9.24, 2.302, 16.309], [1.743, 7.549, 15.638], [10.18, 6.607, 15.363], [1.989, 9.028, 17.455], [7.528, 6.573, 14.865], [3.609, 2.815, 12.028], [3.605, 5.763, 15.699], [3.965, 4.393, 14.542], [2.253, 3.629, 17.322], [4.192, 0.5, 13.108], [3.78, 8.605, 14.398], [1.323, 3.034, 15.833], [7.38, 4.028, 15.258], [6.76, 5.101, 13.937], [7.138, 1.351, 19.048], [6.196, 2.752, 16.167], [2.523, 3.138, 14.428]]}, "run_times": ["melt and quench of 2 cells with the learned potential PET-MAD, 64 runs (164 atoms): 3,142 to 5,667 s each on 4 vCPUs (AMD EPYC).", "r²SCAN relaxation in VASP, 128 runs (164 atoms): 1,102 to 7,473 s each on 16 vCPUs (AMD EPYC, Intel Xeon).", "HSE06 single point in VASP, 4 runs (164 atoms): 1,458 to 1,995 s each on 16 vCPUs (AMD EPYC, Intel Xeon)."]}